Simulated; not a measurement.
{"formula": "C20H16MnN6O10", "space_group": "P-1", "property": "relaxed structure and formation energy", "method": {"name": "r²SCAN+rVV10", "program": "dft", "known_error": "On molecular and organic crystals with hydrogen in our tests, none with a Hubbard U, it put 14 formation energies 0.1 eV per atom below their measured enthalpies, and made volumes 5% too small, on average. Its competing phases and elements may have used any of our builds. Put on one zero, their energies agreed within 0.13 meV per atom in nine of ten, but about one magnetic run in fifty ended in another state."}, "notes": ["The hull is built from a list of measured and predicted phases of these elements, in the same method. Most of those were relaxed by a learned potential and then loosely by DFT, which in a few left the potential's cell as it was.", "In our tests the cohesive energies of 22 transition metals missed by 0.4 eV per atom on average, and a compound carries its elements' errors in proportion.", "The formation energy leaves out zero-point energy, which matters with so much hydrogen, and in our tests those of compounds rich in N–H bonds lay 0.06 to 0.19 eV per atom below their measured enthalpies.", "The cohesive energy is relative to free atoms, and not to free molecules.", "An organic compound can lie far above the hull and still keep, since its bonds change only over high barriers.", "The groups are judged by their atoms' distances, and leave out bonds to metals.", "A label such as C1 counts that element's sites, in the structure's order.", "The formation energy is relative to antiferromagnetic δ-Mn (lower in r²SCAN+rVV10 than its usual form), graphite, O₂ molecules, N₂ molecules and H₂ molecules.", "Our list of phases has no other structure of this formula, so none was compared.", "Without a U, the gap in r²SCAN+rVV10 of a compound with moments on an open d shell can be several times too narrow.", "r²SCAN+rVV10 can choose the wrong magnetic order, or give one to a crystal that really has none."], "caution": "Some of these results are doubtful; see the notes after them.", "structure": {"cell": {"a": 6.705, "b": 8.235, "c": 9.334, "alpha": 82.94, "beta": 85.76, "gamma": 74.68}, "sites": [["Mn", "1a", 0, 0, 0], ["C", "2i", 0.1705, 0.312, 0.5365], ["C", "2i", 0.1747, 0.6238, 0.0137], ["C", "2i", 0.1895, 0.296, 0.3895], ["C", "2i", 0.1935, 0.1686, 0.6345], ["C", "2i", 0.231, 0.0118, 0.5816], ["C", "2i", 0.2402, 0.6789, 0.8667], ["C", "2i", 0.2484, 0.0068, 0.432], ["C", "2i", 0.2526, 0.8577, 0.6796], ["C", "2i", 0.346, 0.5859, 0.7581], ["C", "2i", 0.4647, 0.4065, 0.7564], ["O", "2i", 0.0677, 0.73, 0.0898], ["O", "2i", 0.2281, 0.4635, 0.0596], ["O", "2i", 0.2814, 0.0166, 0.0803], ["O", "2i", 0.4478, 0.3073, 0.8704], ["O", "2i", 0.4257, 0.6329, 0.3534], ["N", "2i", 0.1853, 0.8475, 0.8174], ["N", "2i", 0.2301, 0.1452, 0.3384], ["N", "2i", 0.3482, 0.7015, 0.6409], ["H", "2i", 0.1424, 0.4359, 0.5733], ["H", "2i", 0.1764, 0.4051, 0.3095], ["H", "2i", 0.1848, 0.1784, 0.7493], ["H", "2i", 0.2668, 0.0781, 0.1679], ["H", "2i", 0.2783, 0.8876, 0.3852], ["H", "2i", 0.3199, 0.3911, 0.9798], ["H", "2i", 0.3878, 0.9099, 0.0989], ["H", "2i", 0.4087, 0.6703, 0.5404]], "relaxed_in": "r²SCAN+rVV10", "before_relaxation": {"source": "a measured one from the Crystallography Open Database", "space_group": "P-1", "cell": {"a": 6.957, "b": 8.564, "c": 9.441, "alpha": 81.9, "beta": 83.42, "gamma": 72.1}, "sites": [["Mn", "1a", 0, 0, 0], ["C", "2i", 0.1709, 0.2987, 0.5297], ["C", "2i", 0.1734, 0.6323, 0.016], ["C", "2i", 0.192, 0.2805, 0.3844], ["C", "2i", 0.1951, 0.1599, 0.6287], ["C", "2i", 0.2302, 0.0074, 0.5797], ["C", "2i", 0.2366, 0.6852, 0.8668], ["C", "2i", 0.2509, 0.0014, 0.4312], ["C", "2i", 0.2528, 0.8572, 0.6794], ["C", "2i", 0.3423, 0.5918, 0.7595], ["C", "2i", 0.4513, 0.4139, 0.7575], ["O", "2i", 0.067, 0.7405, 0.0912], ["O", "2i", 0.2278, 0.478, 0.0599], ["O", "2i", 0.2793, 0.0087, 0.0738], ["O", "2i", 0.4359, 0.3184, 0.8708], ["O", "2i", 0.4474, 0.631, 0.354], ["N", "2i", 0.1828, 0.8496, 0.8166], ["N", "2i", 0.2308, 0.1339, 0.336], ["N", "2i", 0.3469, 0.7029, 0.6427], ["H", "2i", 0.1408, 0.4028, 0.5601], ["H", "2i", 0.1785, 0.3739, 0.3183], ["H", "2i", 0.188, 0.1686, 0.7263], ["H", "2i", 0.2544, 0.0539, 0.1476], ["H", "2i", 0.2804, 0.899, 0.3975], ["H", "2i", 0.3398, 0.3652, 0.9236], ["H", "2i", 0.367, 0.916, 0.083], ["H", "2i", 0.4008, 0.6793, 0.5588]]}}, "values": {"formation_energy_eV_per_atom": -0.474, "energy_above_hull_meV_per_atom": 169, "cohesive_energy_eV_per_atom": 5.23, "band_gap_eV": 1.7, "gap_is_direct": true, "least_direct_gap_eV": 1.7, "density_g_per_cm3": 1.87, "volume_Å3_per_atom": 9.3, "magnetic_order": "ferromagnetic", "kind_of_order_is_decided_in_this_method": false, "net_moment_μB_per_formula_unit": 5.0, "covalent_groups_of_non_metals_per_formula_unit": {"C10H6N3O4": 2, "H2O": 2}, "dimensions_of_bonding": 0, "is_polar": false, "nearest_neighbours_Å": {"O–H": 0.98, "N–H": 1.03, "C–H": 1.08, "C–O": 1.24, "C–N": 1.33, "C–C": 1.38, "Mn–O": 2.12}, "neighbours": {"Mn": "4 O (2 at 2.12 and 2 at 2.22 Å) and 2 N at 2.33 Å [MnO₄N₂ octahedron, angles 74 to 106°]", "C1 and C4": "1 H at 1.08 Å and 2 C at 1.38 to 1.39 Å (C–C–C 119 to 120°)", "C2 and C10": "2 O at 1.24 to 1.30 Å (122 to 126° apart) and 1 C at 1.46 to 1.48 Å", "C3 and C7": "1 H at 1.08 to 1.09 Å, 1 N at 1.33 to 1.34 Å and 1 C at 1.39 to 1.40 Å (N–C–C 122 to 123°)", "C5": "3 C (1 at 1.39, 1 at 1.40 and 1 at 1.45 Å)", "C6 and C9": "1 N at 1.36 to 1.37 Å and 2 C at 1.38 to 1.48 Å", "C8": "2 N at 1.33 and 1.36 Å and 1 C at 1.45 Å", "O1": "1 C at 1.24 Å and 1 Mn at 2.22 Å (C–O–Mn 118°)", "O2": "1 H at 1.07 Å and 1 C at 1.30 Å", "O3": "2 H at 0.98 and 1.00 Å (107° apart) and 1 Mn at 2.12 Å", "O4": "1 C at 1.28 Å and 1 H at 1.41 Å", "O5": "1 C at 1.24 Å", "N1": "2 C at 1.33 and 1.37 Å (106° apart) and 1 Mn at 2.33 Å", "N2": "2 C at 1.33 and 1.34 Å (119° apart)", "N3": "1 H at 1.03 Å and 2 C at 1.36 Å (C–N–C 109°)", "H1, H2, H3 and H5": "1 C at 1.08 to 1.09 Å", "H4": "1 O at 1.00 Å, facing 1 N at 1.73 Å (O–H···N 168°)", "H6": "2 O at 1.07 and 1.41 Å (175° apart)", "H7": "1 O at 0.98 Å, facing 1 O at 1.84 Å (O–H···O 170°)", "H8": "1 N at 1.03 Å, facing 1 O at 1.80 Å (N–H···O 161°)"}, "lowest_mixture_of_other_formulas": [{"formula": "NH4CH2O2N", "space_group": "Ibam", "share_of_atoms": 0.337, "formation_energy_eV_per_atom": -0.731, "structure_is_from": "the Materials Project"}, {"formula": "C", "share_of_atoms": 0.304}, {"formula": "NH4HCO3", "space_group": "Pccn", "share_of_atoms": 0.236, "formation_energy_eV_per_atom": -0.965, "structure_is_from": "the Materials Project"}, {"formula": "MnCO3", "space_group": "R-3c", "share_of_atoms": 0.094, "formation_energy_eV_per_atom": -1.782, "structure_is_from": "the Materials Project"}, {"formula": "N2", "space_group": "P4_2/mnm", "share_of_atoms": 0.028, "formation_energy_eV_per_atom": -0.047, "structure_is_from": "the Materials Project"}], "energy_above_that_mixture_meV_per_atom": 169}, "measured": ["The calculation began from the structure of COD 2219521 (Chen, Acta Crystallographica E, 2008, doi:10.1107/S1600536808029073)."], "notes_on_the_results": {"notes": ["DFT reaches this structure both by itself and after a learned potential has taken the relaxation's first steps. No distortion of lower symmetry was looked for, except any that an order of spins or orbitals brings, so the crystal may be unstable against one.", "The lowest orders that were compared lie within 1 meV per magnetic atom of each other, so in this method the crystal would order only below about 10 K, if at all, unless other pairs of spins couple more strongly.", "Its volume ends 7% smaller than in the measured structure from which it began. The calculation leaves out thermal and zero-point expansion.", "The strongest bonds, judged by their lengths, form separate MnC₂₀O₁₀N₆H₁₆ groups, and the shortest contact between those is N–H at 1.73 Å. Between atoms other than H it is O–N at 2.71 Å.", "The magnetic order is undecided, since the lowest states are too close to rank with confidence.", "The band gap is direct, at the zone-boundary point k = (0.5, 0, 0.5). Both edges of the gap belong to the majority spin. The valence bands are as high at the zone-boundary point k = (0.5, 0.5, 0.5), to within 0.01 eV. Here k is in the reciprocal axes of the conventional cell."]}, "run_times": {"relaxation_and_ground_state": ["The learned potential PET-OMat, first guess at the structure, which DFT may not use (53 atoms): 40 s on 4 vCPUs (AMD EPYC).", "r²SCAN+rVV10 single point, 44 runs (spin-polarised): from 5 s (53 atoms, 24 k-points, light settings) to 74 s (53 atoms, 90 k-points) on 16 vCPUs, summing to 14 min.", "r²SCAN+rVV10 relaxation, 15 runs (spin-polarised): from 10 s (53 atoms, 24 k-points, 2 steps) to 2.5 min (106 atoms, 45 k-points, 2 steps) on 16 vCPUs, summing to 13 min.", "r²SCAN+rVV10 single point with band energies, 2 runs (53 atoms, 90 k-points, spin-polarised): 89 s (bands at 68 k-points) and 1.8 min (bands at 108 k-points) on 16 vCPUs (Intel Xeon).", "Together these used 8.1 vCPU-hours."]}}